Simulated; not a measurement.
{"formula": "C5H5AuClNO", "space_group": "P-1", "property": "Bader charges", "method": {"name": "r²SCAN+rVV10, with Bader's analysis of the density", "program": "our DFT code", "known_error": "In our tests on over 100 crystals, our DFT code's and VASP's mean charges of an element differed by 0.01 e in the median, and by about 0.3 e at most, in perchlorates, where our DFT code's match a calculation with all the electrons."}, "notes": ["Sites are numbered by element in the order of the structure's list, and are given only where an element's atoms differ by 0.05 e or more.", "A Bader charge is not an oxidation state: in a salt it's usually smaller, and in an alloy it also counts how the atoms share the space.", "Our own script averages the atoms' charges, and gives any maximum of the density on a bond between two like atoms of a non-metal or metalloid to those atoms.", "The values leave out spin–orbit coupling.", "The remaining notes are on the crystal's structure and ground state.", "In a crystal of molecules, the gap in r²SCAN+rVV10 was typically 35 to 45% narrower than by G₀W₀ in our tests."], "structure": {"cell": {"a": 8.597, "b": 9.28, "c": 9.455, "alpha": 81.38, "beta": 67.77, "gamma": 82.08}, "sites": [["N", "2i", 0.0431, 0.2351, 0.1808], ["N", "2i", 0.2809, 0.9175, 0.2053], ["H", "2i", 0.0058, 0.5857, 0.1807], ["H", "2i", 0.091, 0.3077, 0.2199], ["H", "2i", 0.1232, 0.1861, 0.087], ["H", "2i", 0.2196, 0.4478, 0.9308], ["H", "2i", 0.24, 0.4467, 0.443], ["H", "2i", 0.2615, 0.9943, 0.2781], ["H", "2i", 0.3973, 0.9091, 0.1215], ["H", "2i", 0.4466, 0.8272, 0.493], ["H", "2i", 0.5036, 0.5971, 0.8253], ["H", "2i", 0.5136, 0.6101, 0.3105], ["Au", "2i", 0.05, 0.1705, 0.599], ["Au", "2i", 0.2003, 0.9621, 0.7994], ["C", "2i", 0.1115, 0.8019, 0.745], ["C", "2i", 0.1324, 0.609, 0.1065], ["C", "2i", 0.1699, 0.8249, 0.2278], ["C", "2i", 0.2133, 0.7219, 0.6195], ["C", "2i", 0.2165, 0.7179, 0.1215], ["C", "2i", 0.2423, 0.5386, 0.9776], ["C", "2i", 0.2678, 0.5456, 0.4725], ["C", "2i", 0.3683, 0.741, 0.5058], ["C", "2i", 0.3866, 0.6091, 0.9219], ["C", "2i", 0.4025, 0.6279, 0.4111], ["O", "2i", 0.1517, 0.5998, 0.5989], ["O", "2i", 0.3744, 0.7166, 0.0074], ["Cl", "2i", 0.2998, 0.1784, 0.3853], ["Cl", "2i", 0.3137, 0.1453, 0.8625]], "relaxed_in": "r²SCAN+rVV10", "starting_structure": "a measured one from the Crystallography Open Database"}, "values": {"mean_charges_e": {"N": -1.29, "H": 0.26, "Au": 0.23, "C": 0.3, "O": -1.15, "Cl": -0.59}, "charges_of_unlike_sites_e": {"H1": 0.12, "H2": 0.45, "H3": 0.49, "H4": 0.1, "H5": 0.15, "H6": 0.49, "H7": 0.46, "H8": 0.14, "H9": 0.13, "H10": 0.09, "C1": 0.62, "C2": -0.01, "C3": 0.64, "C4": 0.39, "C5": 0.42, "C6": -0.01, "C7": 0.44, "C8": 0.01, "C9": 0.47, "C10": 0.02}, "mean_basin_volumes_Å3": {"N": 15.3, "H": 5.2, "Au": 29.7, "C": 10.4, "O": 14.5, "Cl": 32.7}}, "ground_state": {"method": "r²SCAN+rVV10", "program": "our DFT code", "energy_above_hull_meV_per_atom": 332, "magnetic_order": "none"}, "run_times": {"this_property": ["Our DFT code, r²SCAN+rVV10 single point with Bader charges (56 atoms, 64 k-points): 80 s on 16 vCPUs (Intel Xeon)."]}}